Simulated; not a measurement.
{"formula": "CeNi9Si4", "space_group": "I4/mcm", "property": "a calculation that gave no result", "of": {"calculation": "magnetocrystalline anisotropy", "settings": {"functional": "r2SCAN", "self-consistent": false}}, "method": {"name": "magnetocrystalline anisotropy, for the crystal as relaxed in r²SCAN", "program": "dft"}, "notes": ["The remaining notes are on the crystal's structure and ground state.", "r²SCAN leaves the 4f electron of trivalent Ce at the Fermi level, which can make an insulator a metal. A partly filled 4f shell has several states in r²SCAN, and a calculation can end in one that is up to 0.1 eV per atom above the lowest.", "r²SCAN can give a metal moments that are too large, or that the real one lacks, and can choose the wrong order."], "caution": "The crystal's structure or ground state is in some doubt; see the notes after the results.", "structure": {"cell": {"a": 7.768, "c": 11.304}, "sites": [["Ce", "4a", 0, 0, 0.25], ["Ni", "4d", 0, 0.5, 0], ["Ni", "16k", 0.0686, 0.2044, 0], ["Ni", "16l", 0.1304, 0.6304, 0.315], ["Si", "16l", 0.1709, 0.6709, 0.1169]], "relaxed_in": "r²SCAN", "starting_structure": "a measured one from the Crystallography Open Database"}, "ground_state": {"method": "r²SCAN", "program": "dft", "energy_above_hull_meV_per_atom": 0, "magnetic_order": "antiferromagnetic", "kind_of_order_is_decided_in_this_method": false}, "notes_on_the_results": {"notes": ["The anisotropy is not settled, since the spins' response to spin–orbit coupling could not be solved.", "The remaining notes are on the crystal's structure and ground state.", "The magnetic order is undecided, since the lowest states are too close to rank with confidence."]}, "run_times": {"this_calculation": ["r²SCAN single point with force-theorem magnetic anisotropy, stopped by an error (56 atoms, 64 k-points, spin-polarised): 9.8 min on 16 vCPUs (AMD EPYC)."]}}